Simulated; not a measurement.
{"formula": "Ti2Zn2Ga", "space_group": "Cmmm", "property": "optical response and colour of a metal", "method": {"name": "r²SCAN", "program": "dft", "known_error": "In our tests on 21 metals, its reflectance near 633 nm missed the measured one by 4 percentage points in the median, but by 19 to 28 in copper, TiN and AuAl₂, and in an earlier test by 38 in VN."}, "notes": ["The spectrum is that of independent particles, without local fields or spin–orbit coupling. The free electrons' damping isn't calculated, but taken as 0.1 eV. The transitions between bands are smeared by 0.1 eV, and their lifetimes, which would smooth peaks and dips, are left out.", "A reflectance is a flat surface's at normal incidence, and the colour is that of its mirror reflection in daylight. They and ε are means over polarisations. The film is free-standing and has that mean ε, and the sunlight is AM1.5G. The sphere is far smaller than the wavelength, and a value for a range is a mean over photon energy.", "The lowest plasmon is taken as the first energy at which ε₁ rises through zero with an ε₂ under 2, or under 5 if that zero is sharp. The strongest peak of energy loss can lie far higher. Over 8 eV ε₁ often grazes zero, so the plasmon can be many eV wide, and another zero could have counted. Its energy hasn't been tested against measurement."], "values": {"unscreened_plasma_energy_of_free_electrons_eV": 4.55, "least_unscreened_plasma_energy_over_polarisations_eV": 3.82, "polarisation_of_plasmon_and_onset": "along c", "lowest_plasmon_eV": 14.88, "interband_onset_eV": null, "reflectance_percent": {"450 nm": 50, "550 nm": 51, "633 nm": 57, "650 nm": 58}, "permittivity_at_633_nm": {"ε1": -4.0, "ε2": 17}, "interband_ε2": {"0.5 eV": 47, "0.75 eV": 51, "1 eV": 47, "1.25 eV": 34, "1.5 eV": 26, "2 eV": 16, "3 eV": 16, "5 eV": 9.3}, "plasmonic_quality_−ε1/ε2_at_633_nm": 0.24, "colour_CIELAB": {"L*": 77, "a*": 4, "b*": 2, "C*": 5}, "sunlight_absorbed_by_an_opaque_piece_percent": 39, "daylight_through_a_10_nm_film_percent": 28, "width_of_hyperbolic_range_eV": 0.0, "absorption_of_a_small_sphere_in_water_um2_per_um3": {"400 to 700 nm": 16, "700 to 1350 nm": 4.7}, "mean_interband_ε2_from_800_to_2500_nm": 42}, "structure": {"cell": {"a": 2.772, "b": 20.281, "c": 2.762}, "sites": [["Ti", "4i", 0, 0.0969, 0], ["Zn", "4j", 0, 0.3041, 0.5], ["Ga", "2c", 0.5, 0, 0.5]], "relaxed_in": "r²SCAN", "starting_structure": "a calculated one from the Alexandria database"}, "ground_state": {"method": "r²SCAN", "program": "dft", "energy_above_hull_meV_per_atom": 135, "magnetic_order": "none"}, "notes_on_the_results": {"notes": ["The free electrons' plasma energy is 4.55 eV (4.6 along a, 3.8 along b and 5.2 along c). The plasmon is given for light polarised along c, where the crystal conducts best. That polarisation's ε₁ first rises through zero at 2.39 eV, but with an ε₂ of 14 that is too damped to count as a plasmon. The lowest zero that is sharp, or has little loss, is the plasmon at 14.88 eV.", "For light polarised along c, the ε₂ of the transitions between bands is already over 1 at 0.3 eV, the lowest energy that is looked at, so no onset is given. A clear window, in which it stays under 1 just above the plasmon, is looked for only where the plasmon lies under 5 eV.", "At 633 nm, by axis, ε is 2.1 + 17i along a, −4.9 + 18i along b and −9.3 + 15i along c. Depending on the polarisation, it reflects 49% along a, 58% along b and 64% along c, a contrast of 15 points.", "The absorption of a small sphere of it in water has no strong, clear peak between 0.5 and 5 eV, but rises to 52 μm² per μm³ by 5 eV. The sphere's plasmon needs ε₁ near −3.5 and a small ε₂.", "From 1.84 eV to 2.47 eV, ε₁ is negative for one polarisation and positive for another, and that is the widest of several such stretches. But to count as hyperbolic it has to be larger in size than ε₂ in both, and no such range is 0.05 eV wide. Within that stretch it comes nearest at 2.12 eV, where ε is 3.5 + 19i along a, −3.8 + 15i along b and −5.6 + 13i along c."]}, "run_times": {"this_property": ["r²SCAN single point with independent-particle optics (5 atoms, 832 k-points, 416-point k-mesh for the optics, 68 bands, k·p interpolation between the k-points): 52 s on 4 vCPUs (AMD EPYC)."]}}